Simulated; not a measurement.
{"formula": "Eu3NbO6", "space_group": "P2_1/c", "property": "effective masses", "method": {"name": "r²SCAN without spin–orbit coupling or phonons, as the bare bands' conductivity masses, averaged over each edge's carriers at 300 K", "program": "The DFT code and BoltzTraP2 26.3.1", "known_error": "Our tests don't cover masses that fail their checks, or that are from a gap under 0.1 eV."}, "notes": ["Carrier masses, by BoltzTraP2 on the DFT code's bands in r²SCAN without spin–orbit coupling, whose gap is 0.06 eV. They are averaged over the carriers in all of a band edge's valleys at 300 K, with one relaxation time. Below, k is in the reciprocal axes of the conventional cell. The figures in these notes are only a guide, and aren't given as values.", "Values are capped at 50 mₑ. A heavier mass is only rough, and the interpolation's noise can make it far too light.", "r²SCAN puts europium's filled 4f states too high, so the holes here may be theirs where a real crystal's aren't.", "The remaining notes are on the crystal's structure and ground state.", "r²SCAN can make the volume of a compound of divalent Eu 5% too small.", "r²SCAN puts europium's filled 4f states too high, so the real gap may be much wider than r²SCAN's.", "r²SCAN can choose the wrong magnetic order, or give one to a crystal that really has none."], "caution": "Some of these results are doubtful; see the notes after them.", "structure": {"cell": {"a": 5.75, "b": 6.009, "c": 10.078, "beta": 124.76}, "sites": [["Eu", "2a", 0, 0, 0], ["Eu", "4e", 0.2633, 0.0567, 0.7456], ["Nb", "2d", 0.5, 0, 0.5], ["O", "4e", 0.1573, 0.0508, 0.274], ["O", "4e", 0.2732, 0.6786, 0.0546], ["O", "4e", 0.3983, 0.2233, 0.07]], "relaxed_in": "r²SCAN", "starting_structure": "a calculated one from the Materials Project"}, "values": {"electron_mass_mₑ": null, "hole_mass_mₑ": null}, "ground_state": {"method": "r²SCAN", "program": "dft", "energy_above_hull_meV_per_atom": 0, "magnetic_order": "ferromagnetic", "kind_of_order_is_decided_in_this_method": false}, "notes_on_the_results": {"notes": ["Electrons, whose edge lies at the zone-boundary point k = (0.5, 0, 0): 25.5 mₑ at 7° from the normal to the ab plane, 61 along b and 100 at 7° from a, with a harmonic mean of 45.7. Their density-of-states mass, that of one band with both spins which would hold as many carriers as all their valleys do, is 17.9 mₑ. At the edge's own wavevector, the next band of its spin lies 0.05 eV higher. Among the states within 0.1 eV of the edge, that vertical distance falls to zero. The other spin's edge lies about 1.00 eV higher.", "Holes, whose edge lies at a point near k = (0, 0.26, 0): 21.0 mₑ at 10° from c, 33.0 along b and 51 at 10° from the normal to the bc plane, with a harmonic mean of 30.8. Their density-of-states mass, that of one band with both spins which would hold as many carriers as all their valleys do, is 15.6 mₑ. At the edge's own wavevector, the next band of its spin lies 0.06 eV lower. Among the states within 0.1 eV of the edge, that vertical distance falls to zero. The other spin's edge lies about 3.01 eV lower.", "With a gap under 0.1 eV the masses are unsure, since a slight error in the levels could close it, or change a light mass greatly.", "The remaining notes are on the crystal's structure and ground state.", "Its Eu has a moment of about 6 μB, which marks it as trivalent, or nearly so. The real trivalent ion has no moment in its ground state, since its orbital moment, which is left out here, cancels its spin. r²SCAN also puts its one empty majority-spin 4f level at or just above the Fermi level, which closes any real gap or makes it far too narrow.", "The magnetic order is undecided, since the lowest states are too close to rank with confidence."]}, "run_times": {"this_property": ["r²SCAN single point with band energies, 5 runs (20 atoms, 300 k-points, spin-polarised): from 45 s (bands at 1 k-point) to 89 s (bands at 320 k-points) on 16 vCPUs (AMD EPYC), summing to 6.0 min.", "BoltzTraP2, band interpolation and Boltzmann transport (20 atoms, 26 bands, 202 irreducible k-points): 7 s on 4 vCPUs (AMD EPYC).", "Together these used 97 vCPU-minutes."]}}